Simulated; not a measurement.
{"formula": "ZrTa", "space_group": "P4/nmm", "property": "electric field gradients and quadrupole couplings", "method": {"name": "r²SCAN", "program": "dft", "known_error": "In our tests on 74 crystals, 83 quadrupole couplings of various elements lay typically 10% from the measured ones, and within 25% four times in five, though small ones can be far off."}, "notes": ["The gradients are for atoms at rest. Vzz is the tensor's principal value of largest size. A coupling is the size of eQVzz/h, for the isotope's tabulated quadrupole moment Q (Stone, IAEA, INDC(NDS)-0833, 2021).", "Spin–orbit coupling is left out, which can move the gradients at and beside Ta. In our tests it moved some heavy elements' by next to nothing, and Bi's in Bi₂Se₃ by over half."], "caution": "Some of these results are doubtful; see the notes after them.", "values": {"sites": {"Zr": {"Vzz_1e21_V_per_m2": -3.58, "asymmetry": 0.0, "isotope": "91Zr", "quadrupole_coupling_size_MHz": 15.2, "highest_NQR_line_MHz": 4.57}, "Ta": {"Vzz_1e21_V_per_m2": 15.8, "asymmetry": 0.0, "Vzz_axis": "along c", "isotope": "181Ta", "quadrupole_coupling_size_MHz": 1209, "highest_NQR_line_MHz": 259}}}, "structure": {"origin_choice": 2, "cell": {"a": 3.377, "c": 7.219}, "sites": [["Zr", "2c", 0.25, 0.25, 0.1456], ["Ta", "2c", 0.25, 0.25, 0.5994]], "relaxed_in": "r²SCAN", "starting_structure": "a calculated one from the Alexandria database"}, "ground_state": {"method": "r²SCAN", "program": "dft", "energy_above_hull_meV_per_atom": 101, "magnetic_order": "none"}, "notes_on_the_results": {"notes": ["By Löwdin's projections, Ta's d orbitals hold 4.14 electrons, and dxy + dx²−y² − (dxz + dyz)/2 − dz² is +0.05, with z along the axis of Vzz. These counts move charge from anions to cations, so they compare only between sites with like neighbours, and to about 0.03 electron. A positive imbalance makes Vzz more positive, but uneven p orbitals, which aren't counted, often outweigh it.", "At Zr, a coarser mesh of k-points may change the gradient by up to a quarter, or by 0.04 × 10²¹ V/m² where it is small."]}, "run_times": {"this_property": ["r²SCAN single point with electric field gradients (4 atoms, 12,500 k-points): 13 s on 16 vCPUs (AMD EPYC).", "r²SCAN single point with electric field gradients (4 atoms, 4,624 k-points): 22 s on 4 vCPUs (AMD EPYC).", "r²SCAN single point (4 atoms, 2,560 k-points): 18 s on 4 vCPUs (AMD EPYC).", "Together these used 6.1 vCPU-minutes."]}}